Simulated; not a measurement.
{"formula": "AuS", "space_group": "C2/c", "property": "optical response and colour of a metal", "method": {"name": "r²SCAN", "program": "dft", "known_error": "In our tests on 21 metals, its reflectance near 633 nm missed the measured one by 4 percentage points in the median, but by 19 to 28 in copper, TiN and AuAl₂, and in an earlier test by 38 in VN."}, "notes": ["The spectrum is that of independent particles, without local fields or spin–orbit coupling. The free electrons' damping isn't calculated, but taken as 0.1 eV. The transitions between bands are smeared by 0.1 eV, and their lifetimes, which would smooth peaks and dips, are left out.", "The lowest plasmon is taken as the first energy at which ε₁ rises through zero with an ε₂ under 2, or under 5 if that zero is sharp. The strongest peak of energy loss can lie far higher. Over 8 eV ε₁ often grazes zero, so the plasmon can be many eV wide, and another zero could have counted. Its energy hasn't been tested against measurement."], "caution": "Some of these results are doubtful; see the notes after them.", "structure": {"cell": {"a": 5.875, "b": 4.577, "c": 6.365, "beta": 108.44}, "sites": [["Au", "4c", 0.25, 0.25, 0], ["S", "4e", 0, 0.0897, 0.25]], "relaxed_in": "r²SCAN", "starting_structure": "a guess, made by putting other elements into a known structure and scaling its cell"}, "values": {"unscreened_plasma_energy_of_free_electrons_eV": 4.61, "least_unscreened_plasma_energy_over_polarisations_eV": 1.84, "polarisation_of_plasmon_and_onset": "in the direction in which the crystal conducts best", "lowest_plasmon_eV": 14.12, "interband_onset_eV": null, "reflectance_percent": {"450 nm": 42, "550 nm": 43, "633 nm": 48, "650 nm": 49}, "permittivity_at_633_nm": {"ε1": 2.9, "ε2": 4.7}, "interband_ε2": {"0.5 eV": 42, "0.75 eV": 14, "1 eV": 5.9, "1.25 eV": 3.6, "1.5 eV": 3.2, "2 eV": 4.7, "3 eV": 8.4, "5 eV": 7.0}, "colour_CIELAB": {"L*": 72, "a*": 2, "b*": 3, "C*": 3}, "sunlight_absorbed_by_an_opaque_piece_percent": 53, "daylight_through_a_10_nm_film_percent": 45, "width_of_hyperbolic_range_eV": 1.85, "absorption_of_a_small_sphere_in_water_um2_per_um3": {"400 to 700 nm": 18, "700 to 1350 nm": 2.3}, "mean_interband_ε2_from_800_to_2500_nm": 11}, "ground_state": {"method": "r²SCAN", "program": "dft", "energy_above_hull_meV_per_atom": 77, "magnetic_order": "none"}, "notes_on_the_results": {"notes": ["A reflectance is a flat surface's at normal incidence, and the colour is that of its mirror reflection in daylight. They and ε are means over polarisations. The film is free-standing, and the sunlight is AM1.5G. The sphere is far smaller than the wavelength, and a value for a range is a mean over photon energy.", "The crystal is so anisotropic that the film is calculated from the whole tensor of ε, and not from its mean. The film's value is the daylight that passes through flat grains which are much wider than the wavelength, averaged over all their orientations, for unpolarised light that falls face on. A single crystal 10 nm thick would pass 35 to 53%, depending on its orientation. A film whose grains are far smaller than its thickness would pass 46%, by Bruggeman's effective medium. We haven't tested either model of the grains against a measured film, and grains of a size between them can give a value outside both.", "The free electrons' plasma energy is 4.61 eV (7.5 at 33° from c, 2.1 at 51° from a and 1.8 along b). The plasmon is given for light polarised in the direction in which the crystal conducts best. That polarisation's ε₁ first rises through zero at 3.87 eV, but with an ε₂ of 4.0 that is too damped to count as a plasmon. With such a loss a zero counts only if its width is under a fifth of its energy, and this one's width is 1.13 eV. The lowest zero that is sharp, or has little loss, is the plasmon at 14.12 eV.", "Up to 8 eV, the mean ε₂ of the transitions between bands has local peaks of 9.0 at 2.9 eV and 11 at 5.4 eV. For light polarised in the direction in which the crystal conducts best, the ε₂ of the transitions between bands is already over 1 at 0.3 eV, the lowest energy that is looked at, so no onset is given. A clear window, in which it stays under 1 just above the plasmon, is looked for only where the plasmon lies under 5 eV.", "At 633 nm, by axis, ε is −11 + 3.8i at 31° from a, 9.1 + 4.5i along b and 11 + 5.7i at 49° from c. Depending on the polarisation, the reflectance runs from 28 to 83%, a contrast of 55 points.", "Between 0.5 and 5 eV, a small sphere of it in water absorbs with its most prominent peak at 3.60 eV, where its cross-section for each volume is 37 μm² per μm³ and ε is −1.5 + 4.6i for the polarisation that absorbs most. The sphere's plasmon needs ε₁ near −3.5 and a small ε₂.", "From 0.72 eV to 2.57 eV the crystal is hyperbolic: ε₁ is negative for one polarisation and positive for another, and in both larger in size than ε₂. The loss matters least at 1.36 eV, where ε is −38 + 5.9i at 36° from c and 9.9 + 3.0i at 54° from a. Its lower end is set by the positive ε₁, and just beyond it ε is 3.9 + 4.1i along b. Its upper end is set by the negative ε₁, and just beyond it ε is −5.2 + 5.3i at 32° from a.", "r²SCAN puts the filled d bands of Au too high, so any transitions from them begin too low, in a true metal by some tenths of an eV. Its free electrons move almost only along one direction. Such a metal often opens a gap by a Peierls distortion, which needs a larger cell or less symmetry than the relaxation allows.", "The remaining notes are on the crystal's structure and ground state.", "The crystal's relaxation moved far from the starting structure.", "The crystal lies 77 meV per atom above another structure of this formula, one built by analogy with a form of AuSe, in space group C2/m."]}, "run_times": {"this_property": ["r²SCAN single point with independent-particle optics (4 atoms, 768 k-points, 384-point k-mesh for the optics, 50 bands, k·p interpolation between the k-points): 38 s on 4 vCPUs (AMD EPYC)."]}}